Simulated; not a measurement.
{"formula": "KZnSeF", "space_group": "P6_3mc", "property": "relaxed structure and formation energy", "method": {"name": "r²SCAN", "program": "dft", "known_error": "On compounds other than oxides and halides in our tests, it missed measured formation enthalpies by 0.06 eV per atom and volumes by 1.6% on average. Its competing phases and elements may have used any of our builds. Put on one zero, their energies agreed within 0.13 meV per atom in nine of ten, but about one magnetic run in fifty ended in another state."}, "notes": ["A learned potential took the relaxation's first steps, and DFT finished it. No distortion of lower symmetry was looked for, except any that an order of spins or orbitals brings, so the crystal may be unstable against one.", "The hull is built from a list of measured and predicted phases of these elements, in the same method. Most of those were relaxed by a learned potential and then loosely by DFT, which in a few left the potential's cell as it was.", "The formation energy is relative to bcc K, hcp Zn, trigonal Se and F₂ molecules.", "Our list of phases has no other structure of this formula, so none was compared.", "The gap in r²SCAN is typically 20 to 30% too narrow, by our tests."], "structure": {"cell": {"a": 4.067, "c": 12.429}, "sites": [["K", "2b", "1/3", "2/3", 0], ["Zn", "2a", 0, 0, 0.2383], ["Se", "2b", "1/3", "2/3", 0.2969], ["F", "2a", 0, 0, 0.0809]], "relaxed_in": "r²SCAN", "before_relaxation": {"source": "a calculated one from the Alexandria database", "space_group": "P6_3mc", "cell": {"a": 4.109, "c": 12.773}, "sites": [["K", "2b", "1/3", "2/3", 0], ["Zn", "2a", 0, 0, 0.238], ["Se", "2b", "1/3", "2/3", 0.2967], ["F", "2a", 0, 0, 0.081]]}}, "values": {"formation_energy_eV_per_atom": -1.889, "energy_above_hull_meV_per_atom": 1, "cohesive_energy_eV_per_atom": 3.32, "band_gap_eV": 2.57, "gap_is_direct": true, "least_direct_gap_eV": 2.57, "density_g_per_cm3": 3.78, "volume_Å3_per_atom": 22.25, "magnetic_order": "none", "dimensions_of_bonding": 3, "is_polar": true, "nearest_neighbours_Å": {"Zn–F": 1.96, "Zn–Se": 2.46, "K–F": 2.55}, "neighbours": {"K": "3 F at 2.55 Å and 3 Se at 3.45 Å [1 more Se at 3.69 Å]", "Zn": "1 F at 1.96 Å and 3 Se at 2.46 Å [ZnFSe₃ tetrahedron]", "Se": "3 Zn at 2.46 Å and 3 K at 3.45 Å", "F": "1 Zn at 1.96 Å and 3 K at 2.55 Å"}, "shortest_distances_of_other_pairs_Å": {"K–Zn": 3.78}, "lowest_mixture_of_other_formulas": [{"formula": "KF", "space_group": "Fm-3m", "share_of_atoms": 0.5, "formation_energy_eV_per_atom": -2.929, "structure_is_from": "the Materials Project"}, {"formula": "ZnSe", "space_group": "F-43m", "share_of_atoms": 0.5, "formation_energy_eV_per_atom": -0.851, "structure_is_from": "the Materials Project"}], "energy_above_that_mixture_meV_per_atom": 1}, "notes_on_the_results": {"notes": ["Through its 3 Se and 1 F, Zn shares corners with 6 Zn (Zn–Se–Zn 112°). That count leaves out K.", "No moments survive from a start with parallel spins.", "The band gap is direct, at Γ."]}, "run_times": {"relaxation_and_ground_state": ["The learned potential PET-MAD, first guess at the structure, which DFT may not use (8 atoms): 12 s on 4 vCPUs (AMD EPYC).", "r²SCAN single point, 2 runs (8 atoms): 13 s (72 k-points, spin-polarised) and 14 s (243 k-points) on 4 vCPUs (Intel Xeon).", "r²SCAN relaxation (8 atoms, 72 k-points, 3 steps): 12 s on 4 vCPUs (Intel Xeon).", "r²SCAN single point with band energies, 2 runs (8 atoms, 72 k-points): 8 s (bands at 3 k-points) and 17 s (bands at 48 k-points) on 4 vCPUs (Intel Xeon).", "Together these used 5.1 vCPU-minutes."]}}